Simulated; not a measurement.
{"formula": "In2HfF6", "space_group": "P-3m1", "property": "phonon spectrum", "method": {"name": "harmonic phonons by finite displacements in r²SCAN+rVV10", "program": "Our DFT code for the forces and phonopy 4.13 for the interpolation, with our own scripts for the force constants and sums", "known_error": "In our tests of r²SCAN, 11 of 136 crystals with a measured structure had an imaginary mode, and in 7 crystals whose lowest mode was at 20i to 73i cm⁻¹, VASP's lay within 9 cm⁻¹ of it."}, "notes": ["The force constants are from frozen waves at 4 distinct wavevectors, on a superlattice that is at least 11 Å across.", "The LO–TO splitting is from Born charges and ε∞ found by perturbation theory in our DFT code with r²SCAN.", "The zone's boundary is listed only where a wave doubles the cell.", "The dispersion's lines are in the reciprocal axes of the conventional cell, and run from Γ up to the wave that doubles the primitive cell. A point with * is interpolated, which is least sure for the lowest branches, and can make a real mode imaginary. At ζ = 0 the longitudinal modes have their shift for that direction.", "A negative frequency is an imaginary one.", "The values leave out spin–orbit coupling."], "caution": "Some of these results are doubtful; see the notes after them.", "values": {"has_imaginary_modes": true, "most_imaginary_frequency_cm-1": -24, "most_imaginary_at": "A", "highest_frequency_cm-1": 632, "optical_frequencies_at_gamma_cm-1": [-23, -23, 28, 78, 78, 89, 89, 95, 115, 134, 134, 148, 184, 184, 193, 223, 223, 246, 444, 444, 471, 487, 487, 626], "frequencies_at_zone_boundary_cm-1": {"A": [-24, -24, 25, 33, 37, 37, 79, 79, 80, 80, 96, 123, 139, 139, 166, 184, 184, 221, 221, 222, 248, 452, 452, 481, 481, 591, 632], "M": [-20, 28, 39, 53, 68, 72, 84, 94, 102, 102, 109, 113, 126, 134, 156, 183, 195, 202, 203, 224, 229, 450, 452, 482, 501, 504, 622], "L": [3, 27, 33, 49, 62, 79, 85, 90, 100, 109, 110, 112, 126, 131, 139, 188, 192, 200, 203, 233, 233, 446, 451, 478, 486, 508, 621]}, "dispersion_cm-1": {"(ζ, 0, 0)": {"ζ = 0": [-23, -23, 0, 0, 0, 28, 78, 89, 89, 89, 95, 115, 134, 148, 150, 184, 191, 193, 223, 223, 246, 444, 471, 487, 487, 528, 626], "ζ = 1/4*": [-20, 18, 28, 45, 46, 55, 80, 87, 88, 101, 103, 109, 128, 146, 155, 186, 188, 194, 216, 224, 240, 447, 459, 485, 495, 517, 624], "ζ = 1/2": [-20, 28, 39, 53, 68, 72, 84, 94, 102, 102, 109, 113, 126, 134, 156, 183, 195, 202, 203, 224, 229, 450, 452, 482, 501, 504, 622]}, "(ζ, ζ, 0)": {"ζ = 0": [-23, -23, 0, 0, 0, 28, 78, 89, 89, 89, 95, 115, 134, 148, 150, 184, 191, 193, 223, 223, 246, 444, 471, 487, 487, 528, 626], "ζ = 1/3*": [16, 50, 50, 58, 58, 77, 94, 96, 96, 103, 103, 121, 125, 143, 143, 181, 196, 196, 211, 224, 224, 457, 457, 461, 506, 506, 622], "ζ = 1/2": [-20, 28, 39, 53, 68, 72, 84, 94, 102, 102, 109, 113, 126, 134, 156, 183, 195, 202, 203, 224, 229, 450, 452, 482, 501, 504, 622]}, "(0, 0, ζ)": {"ζ = 0": [-23, -23, 0, 0, 0, 28, 78, 78, 89, 89, 95, 115, 134, 134, 179, 184, 184, 223, 223, 223, 246, 444, 444, 487, 487, 601, 626], "ζ = 1/4*": [-24, -24, 23, 25, 25, 27, 78, 78, 86, 86, 95, 118, 137, 137, 173, 184, 184, 222, 222, 222, 247, 448, 448, 484, 484, 596, 629], "ζ = 1/2": [-24, -24, 25, 33, 37, 37, 79, 79, 80, 80, 96, 123, 139, 139, 166, 184, 184, 221, 221, 222, 248, 452, 452, 481, 481, 591, 632]}}, "density_of_states": {"bin_width_cm-1": 40, "percent_of_modes": [9, 12, 21, 11, 10, 12, 1, 0, 0, 0, 0, 10, 7, 1, 0, 4], "percent_imaginary": 1.7}, "mean_frequency_cm-1": null, "zero_point_energy_meV_per_atom": null, "vibrational_entropy_J_per_K_mol_atoms": null, "isochoric_heat_capacity_J_per_K_mol_atoms": null}, "structure": {"cell": {"a": 5.722, "c": 6.369}, "sites": [["In", "2d", "1/3", "2/3", 0.4284], ["Hf", "1a", 0, 0, 0], ["F", "6i", 0.1637, 0.8363, 0.1833]], "relaxed_in": "r²SCAN+rVV10", "starting_structure": "a calculated one, made by putting other elements into a structure from the Materials Project or the Crystallography Open Database and relaxing it with the learned potential PET-OMat"}, "ground_state": {"method": "r²SCAN+rVV10", "program": "our DFT code", "energy_above_hull_meV_per_atom": 66, "magnetic_order": "none"}, "notes_on_the_results": {"notes": ["There are imaginary modes at 3 of the 4 wavevectors that were calculated. The lowest calculated mode is 24i cm⁻¹ at A. It has 94% of its kinetic energy on F. F moves furthest. So the crystal would probably distort at 0 K, unless zero-point motion prevents it. Heat can make such a structure stable, which harmonic phonons can't show.", "The optical frequencies at Γ are without the shift of the longitudinal modes, which takes none above the highest.", "The sums over the modes don't count as values, since they need every mode to be real. With every imaginary mode, which is 1.7% of all, taken as a real one of the same size, the sums over the zone give a mean frequency of 204 cm⁻¹, a zero-point energy of 38.0 meV per atom, and at 298 K an entropy of 36.7 and a heat capacity of 22.2 J/(K·mol of atoms). The lowest gap in the spectrum runs from 248 to 444 cm⁻¹.", "The remaining notes are on the crystal's structure and ground state.", "At its size, the gap in r²SCAN+rVV10 is typically 20 to 40% too narrow, by our tests, and can be under half the real one."]}, "run_times": {"this_property": ["Our DFT code, r²SCAN+rVV10 single point (9 atoms, 144 k-points): 10 s on 4 vCPUs (AMD EPYC).", "Our DFT code, r²SCAN+rVV10 single point, 31 runs: from 5 s (9 atoms, 144 k-points) to 18 s (18 atoms, 72 k-points) on 16 vCPUs (AMD EPYC), summing to 6.8 min.", "Our DFT code, r²SCAN DFPT permittivity and Born charges with their ground state (9 atoms, 5×5×5 k-mesh, further k-points of its own for the field's response): 26 s on 16 vCPUs (AMD EPYC).", "phonopy, phonon spectrum and thermal properties from given force constants (9 atoms): 3 s on 4 vCPUs (AMD EPYC).", "phonopy, phonon density of states from given force constants (9 atoms): 2 s on 4 vCPUs (AMD EPYC).", "phonopy, phonon dispersion from given force constants (9 atoms): 2 s on 4 vCPUs (AMD EPYC).", "Together these used 1.9 vCPU-hours."]}}